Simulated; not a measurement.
{"step": "NH3* + Cl* → NH2* + HCl*", "face": "Al₃Ta(110)", "about": "Part of a network of reactions for the thermal atomic layer deposition of Al3Ta on itself. The slab was cut from the crystal at rev-vdW-DF2's lattice (a = 3.846, c = 8.550 Å), and is 8.1 Å thick, with its lowest 57% of atoms held and Al outermost. In rev-vdW-DF2 it had the lowest surface energy of 23 endings of 9 low-index faces that aren't polar, each in its smallest cell, at chemical potentials midway between those of the film's equilibria with its two neighbouring solids. In rev-vdW-DF2's tests of this slab with Cl, CO and an adatom, a finer k-mesh than the energies' moved an energy of adsorption by up to 0.01 eV (0.7%), a wider cell (where the site was the same) by 0.01 eV (0.6%), and more held layers by 0.04 eV (2.3%), where the percentages are of those energies' mean size.", "method": "Plane-wave PAW DFT in our DFT code. rev-vdW-DF2 made the structures and vibrations, from starts that learned potentials proposed, and r²SCAN+rVV10, optB88-vdW and RPBE are single points on those structures. optB88-vdW is close kin to rev-vdW-DF2, so their agreement shows little, and RPBE has no dispersion, so it binds large fragments too weakly. A star marks what is adsorbed. Each fragment is alone in its cell on a clean face, where a film that grows is crowded and rough. Energies are electronic, with no zero-point energy unless they say so. The slab is Al66Ta18, with its lowest 48 atoms held, in a cell of 1.40 nm² by 25 Å, with a dipole correction. Its k-mesh is 2×2 shifted for structures and 3×3 for energies, which are extrapolated from a Gaussian smearing of 0.2 eV. Each energy had a search for lower electronic states. rev-vdW-DF2's also tested for a magnet, and the other methods have spin only where it found one. Wavenumbers are with the slab held still, so by the reduced mass the stretch of a bond to one of its atoms is too low, by up to about half where that atom is much the lighter. Reactants and products are each at their lowest found, and apart, from runs that aren't among those timed here. Atoms count as bonded within 1.22 times the sum of their covalent radii plus 0.1 Å, and hollows of different stacking aren't told apart.", "search": "The learned potential PET-MAD began 18 scans and 40 guesses with the bonds half made, and refined the lowest, which it also tried at 24 other places. Another learned potential climbed from 32 copies of the lowest tops. DFT tried 2 of the lowest paths, and a lower one may exist. Moves between sites and conformers are taken to be faster than the step. One calculator jumped between all these structures, which is the likely cause of any warning on its trajectory's energy.", "known_errors": ["Against 15 barriers of small molecules on Ru, Rh, Ir and NiAl, derived from measurements (three are those of functionals that match molecular beams, one of them RPBE), the mean absolute error was 0.41 eV (46% of the mean size) in rev-vdW-DF2, 0.50 (55%) in r²SCAN+rVV10, 0.35 (39%) in optB88-vdW and 0.16 (18%) in RPBE. On average rev-vdW-DF2 put the 7 from the gas 0.56 eV (77%) too low, the 5 splittings on the surface 0.29 eV (31%) too low and the 3 recombinations 0.28 eV (22%) too high. In rev-vdW-DF2, 29 differences between them of over 0.2 eV (0.87 on average) were 58% off, and 86% had the right sign. So rev-vdW-DF2 missed our pass mark (0.2 eV and 25%, with differences under 50% off and 85% right in sign). RPBE met it. Trends between faces are barely tested. No measured case had a halogen, a precursor or a large ligand, or was on Mo or a silicide.", "A random 162 steps were searched again on PET-MAD alone, about three times as hard and from another seed. In rev-vdW-DF2 its top was over 0.1 eV lower (about 14% of a typical barrier) in 24, and that much higher in 11. Only 10 of the lower ones were converged saddles that lead to the products, and those were at most 0.5 eV lower.", "As a test of the program alone, VASP made r²SCAN+rVV10 single points on the same structures for 1099 steps of smaller fragments without spin. Its barriers differed from our DFT code's by a mean 0.004 eV (0.6% of their mean size), and by at most 0.03."], "outcome": "The top is a saddle that was converged on DFT's forces, with a negative curvature along its mode. DFT relaxations from its two sides gave the structures before and after it. Those could stop at 0.05 eV/Å, so either may be a shelf and no true minimum.", "top_above_the_reactants_eV": {"rev-vdW-DF2": 1.35, "r²SCAN+rVV10": 1.46, "optB88-vdW": 1.35, "RPBE": 1.38, "range": "0.11 eV, 8% of their mean size (0.11 eV without RPBE)"}, "reaction_energy_eV": {"rev-vdW-DF2": 1.0, "r²SCAN+rVV10": 1.07, "optB88-vdW": 0.99, "RPBE": 0.99, "range": "0.08 eV, 8% of their mean size (0.08 eV without RPBE)", "signs": "agree"}, "rates": {"about": "By transition-state theory, at kT/h over the highest in free energy of the top and the two sides, with no tunnelling, diffusion or count of equivalent paths. Where two fragments meet, a constant is per site, and is to be multiplied by both coverages. The adsorbate's atoms vibrate harmonically on a rigid slab, with imaginary modes and those under 50 cm⁻¹ raised to that, which understates the entropy of what is loosely bound.", "°C": [200, 300, 400], "forward": {"rev-vdW-DF2_zero_point_change_to_the_top_eV": -0.14, "rev-vdW-DF2_prefactor_over_the_top_at_300_°C_per_s": "8.7e+11", "log10_rate_constant_per_s": {"rev-vdW-DF2": [-0.9, 1.3, 2.9], "r²SCAN+rVV10": [-2.1, 0.4, 2.1], "optB88-vdW": [-0.9, 1.3, 2.9], "RPBE": [-1.3, 1.0, 2.6], "range": [1.2, 0.9, 0.8], "range_without_RPBE": [1.2, 0.9, 0.8]}}, "backward": {"rev-vdW-DF2_zero_point_change_to_the_top_eV": -0.01, "rev-vdW-DF2_prefactor_over_the_top_at_300_°C_per_s": "1.2e+12", "log10_rate_constant_per_s": {"rev-vdW-DF2": [8.5, 9.1, 9.5], "r²SCAN+rVV10": [8.1, 8.8, 9.2], "optB88-vdW": [8.4, 9.0, 9.5], "RPBE": [8.0, 8.7, 9.2], "range": [0.5, 0.4, 0.3], "range_without_RPBE": [0.4, 0.3, 0.3]}}}, "in_rev-vdW-DF2": {"apart": {"NH3*": "N to 1 Al", "Cl*": "Cl to 2 Al", "HCl*": "no bond to the slab", "NH2*": "N to 2 Al"}, "along_the_path": {"before": {"eV_against_the_top_on_the_structures_mesh": -1.58, "parting_N1–H2_Å": 1.04, "forming_H2–Cl5_Å": 2.19, "bonded": "N to 1 Al; Cl to 1 Al"}, "top": {"eV_against_the_top_on_the_structures_mesh": 0.0, "parting_N1–H2_Å": 1.77, "forming_H2–Cl5_Å": 1.38, "bonded": "N to 2 Al"}, "after": {"eV_against_the_top_on_the_structures_mesh": -0.42, "parting_N1–H2_Å": 3.46, "forming_H2–Cl5_Å": 1.33, "bonded": "N to 2 Al"}}, "at_the_top": {"bonds_to_the_slab_Å": {"N1–Al(s)": [1.94, 2.47]}, "own_bonds_Å": {"N1–H3": 1.03, "N1–H4": 1.02, "H2–Cl5": 1.38}, "bader_charge_e": -0.88, "bader_charges_e": {"N1": -1.48, "H2": 0.34, "H3": 0.36, "H4": 0.36, "Cl5": -0.46}, "work_function_eV": {"clean": 4.01, "with_it": 3.94}, "largest_move_of_a_slab_atom_Å": 0.07, "wavenumbers_cm-1": "245i 36 74 91 133 427 530 577 596 827 861 1481 1805 3340 3447", "structure_Å": "N1 0.00 0.00 1.76; H2 1.62 -0.19 2.45; H3 -0.15 0.87 2.28; H4 -0.34 -0.80 2.31; Cl5 2.93 -0.36 2.84; Al(s) -1.77 -0.19 0.05; Al(s) 0.91 -0.17 0.06"}}, "notes_on_the_results": {"doubts": ["The minimum just before the top, with the reactants side by side, lies 0.23 eV below them apart, so the barrier from there is that much higher."]}, "run_times": ["a search for a fragment's poses with the learned potential PET-MAD (88 atoms): 133 s on 16 vCPUs (Intel Xeon).", "a search for a step's saddles with the learned potential PET-MAD (89 atoms): 1,883 s on 16 vCPUs (AMD EPYC).", "rev-vdW-DF2 search for a saddle and its ends in our DFT code, with the learned potential PET-MAD choosing the steps, 2 runs (89 atoms): 400 to 1,270 s each on 16 vCPUs (AMD EPYC, Intel Xeon).", "rev-vdW-DF2 relaxation of a slab in our DFT code (84 atoms): 35 s on 16 vCPUs (AMD EPYC).", "rev-vdW-DF2 single point on a slab in our DFT code, with a search for lower electronic states, 3 runs (84 to 89 atoms): 18 to 240 s each on 16 vCPUs (AMD EPYC).", "r²SCAN+rVV10 single point on a slab in our DFT code, with a search for lower electronic states, 2 runs (84 to 89 atoms): 126 to 220 s each on 16 vCPUs (AMD EPYC, Intel Xeon).", "optB88-vdW single point on a slab in our DFT code, with a search for lower electronic states, 2 runs (84 to 89 atoms): 29 to 53 s each on 16 vCPUs (AMD EPYC).", "RPBE single point on a slab in our DFT code, with a search for lower electronic states, 2 runs (84 to 89 atoms): 28 to 70 s each on 16 vCPUs (AMD EPYC, Intel Xeon).", "searches for saddles and their ends with a learned potential, and not DFT (89 atoms): 37 s on one shared H100.", "rev-vdW-DF2 force constants of an adsorbate by finite differences in our DFT code (89 atoms): 558 s on 16 vCPUs (Intel Xeon)."]}